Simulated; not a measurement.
{"formula": "NaCu3O2", "space_group": "Ibam", "property": "orbital make-up of the electronic states", "method": {"name": "r²SCAN, with Löwdin's projections of the states", "program": "our DFT code", "known_error": "In our tests on 61 crystals, our DFT code and VASP agreed within 0.05 eV on a centre and 1 point on a share nine times in ten, but another choice of orbitals often changes a share by 10 to 60% of itself, and typically moves a centre by 0.1 eV, or by 0.3 for an early metal's d and 0.7 for a metal's p."}, "notes": ["Our DFT code projects the states on free atoms' orbitals, made orthogonal by Löwdin's method, and our own script averages over energy, so counts and shares are approximate.", "A shell's centre is the mean energy of the middle 80% of its filled states, over all its element's atoms, and its marks are the means around their 10% and 90% points. Its count includes its share of the bonds, so a formally empty shell has one too.", "What a shell has below the lowest energy that is counted, as in the 2s bands of N, O and F, is left out, so its count can be short.", "Energies are from the valence-band top, and states are counted down to −12 eV. A shell may have gaps between its marks, so its centre is a mean and needn't be a level. Weight in a distant band can pull a mark far out, and the centre too.", "The shares of the highest filled and the lowest empty state are means over any states that are degenerate with them. Those within 0.3 eV can differ, since a flatter band nearby can outweigh that state.", "The remaining notes are on the crystal's structure and ground state.", "r²SCAN binds monovalent Cu in oxides too weakly against divalent Cu and the metal, by about 0.1 eV for each Cu atom in our test against measurement. So it makes Cu₂O unstable against CuO and Cu, though the real one is stable.", "r²SCAN puts Cu's and Ag's filled d levels too high, so such a compound's gap is typically 0.8 to 1.5 eV too narrow, and can close."], "caution": "Some of these results are doubtful; see the notes after them.", "values": {"filled_shells": {"Cu 3d": {"electrons_per_atom": 9.6, "centre_eV": -2.12, "lower_mark_eV": -4.0, "upper_mark_eV": -1.1}, "O 2p": {"electrons_per_atom": 5.2, "centre_eV": -5.06, "lower_mark_eV": -6.7, "upper_mark_eV": -1.3}}, "shares_within_0.3_eV_of_the_valence_band_top_percent": {"Cu 3d": 69, "O 2p": 21, "the rest": 10}, "shares_within_0.3_eV_of_the_conduction_band_bottom_percent": {"Cu 3d": 39, "O 2p": 12, "the rest": 49}, "shares_of_the_highest_filled_state_percent": {"Cu 3d": 68, "O 2p": 22, "the rest": 9}, "shares_of_the_lowest_empty_state_percent": {"Cu 3d": 44, "O 2p": 9, "the rest": 47}}, "structure": {"cell": {"a": 5.839, "b": 9.517, "c": 5.483}, "sites": [["Na", "4a", 0, 0, 0.25], ["Cu", "4d", 0.5, 0, 0], ["Cu", "8e", 0.25, 0.25, 0.25], ["O", "8j", 0.2436, 0.1194, 0]], "relaxed_in": "r²SCAN", "starting_structure": "a calculated one from the Materials Project"}, "ground_state": {"method": "r²SCAN", "program": "our DFT code", "energy_above_hull_meV_per_atom": 61, "magnetic_order": "none"}, "notes_on_the_results": {"notes": ["The rest of the states lies in shells that aren't named, such as most elements' outer s, or in no orbital, as between the atoms. At the conduction-band bottom it is so large that the named shells are a poor description. Most metals' empty p shells aren't projected on, so their neighbours' counts and shares take in part of that weight.", "The remaining notes are on the crystal's structure and ground state.", "Learned potentials relaxed some other structures of this formula and put them higher, and DFT didn't calculate them, so one may still be lower."]}, "run_times": {"this_property": ["Our DFT code, r²SCAN single point with density of states (12 atoms, 6×6×6 k-mesh, 12×12×12 k-mesh for the density of states): 27 s on 16 vCPUs (Intel Xeon)."]}}